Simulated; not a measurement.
{"formula": "C7H8N2O2", "space_group": "P-1", "property": "effective masses", "method": {"name": "r²SCAN+rVV10 without spin–orbit coupling or phonons, as the bare bands' conductivity masses, averaged over each edge's carriers at 300 K", "program": "The DFT code and BoltzTraP2 26.3.1"}, "notes": ["A carrier's mass is the harmonic mean over directions.", "The distance to the next band is the least at one k-point, among the states within 0.1 eV of the edge.", "Values are capped at 50 mₑ. A heavier mass is only rough, and the interpolation's noise can make it far too light.", "Coordinates of k are in the reciprocal axes of the conventional cell.", "The remaining notes are on the crystal's structure and ground state.", "In a crystal of molecules, the gap in r²SCAN+rVV10 was typically 35 to 45% narrower than by G₀W₀ in our tests."], "caution": "Some of these results are doubtful; see the notes after them.", "structure": {"cell": {"a": 4.289, "b": 9.057, "c": 10.174, "alpha": 111.86, "beta": 94.7, "gamma": 105.92}, "sites": [["C", "2i", 0.0643, 0.0741, 0.2888], ["C", "2i", 0.0698, 0.7953, 0.6438], ["C", "2i", 0.1834, 0.9754, 0.34], ["C", "2i", 0.1951, 0.8963, 0.1059], ["C", "2i", 0.2654, 0.8596, 0.2209], ["C", "2i", 0.3653, 0.5378, 0.8499], ["C", "2i", 0.4069, 0.5084, 0.6987], ["H", "2i", 0.0875, 0.7659, 0.5311], ["H", "2i", 0.2129, 0.9876, 0.4501], ["H", "2i", 0.1189, 0.5432, 0.864], ["H", "2i", 0.2166, 0.8467, -0.0059], ["H", "2i", 0.3466, 0.5901, 0.5374], ["H", "2i", 0.3668, 0.7638, 0.2234], ["H", "2i", 0.4537, 0.3413, 0.075], ["H", "2i", 0.4081, 0.4367, 0.8736], ["O", "2i", 0.0727, 0.0264, 0.1458], ["O", "2i", 0.4646, 0.5953, 0.3707], ["N", "2i", 0.1676, 0.7182, 0.7143], ["N", "2i", 0.3, 0.6002, 0.6383]], "relaxed_in": "r²SCAN+rVV10", "starting_structure": "a measured one from the Crystallography Open Database"}, "values": {"electron_mass_mₑ": 6.7, "electron_masses_by_direction_mₑ": {"along a": 2.9, "at 7° from [111]": 12, "at 16° from [01−1]": "over 50"}, "electron_density_of_states_mass_mₑ": 8.2, "effective_density_of_conduction_states_at_300_K_per_cm3": 5.9e+20, "conduction_bottom_at": "near k = (0.03, 0.19, 0.16)", "distance_to_the_next_conduction_band_eV": 0.08, "hole_mass_mₑ": 4.0, "hole_masses_by_direction_mₑ": {"at 18° from a": 1.7, "at 13° from [111]": 6.4, "at 12° from [01−1]": "over 50"}, "hole_density_of_states_mass_mₑ": 5.0, "effective_density_of_valence_states_at_300_K_per_cm3": 2.8e+20, "valence_top_at": "zone-boundary point k = (0.5, 0, 0)", "distance_to_the_next_valence_band_eV": 0.03}, "ground_state": {"method": "r²SCAN+rVV10", "program": "dft", "energy_above_hull_meV_per_atom": 284, "magnetic_order": "none"}, "notes_on_the_results": {"notes": ["Electrons, whose edge lies at a point near k = (0.03, 0.19, 0.16): 2.92 mₑ along a, 11.5 at 7° from [111] and 57 at 16° from [01−1], with a harmonic mean of 6.71. Their density-of-states mass, with all bands and valleys, is 8.20 mₑ. At the edge's own wavevector, the next band lies 0.16 eV higher. Among the states within 0.1 eV of the edge, that vertical distance falls to about 0.08 eV.", "Holes, whose edge lies at the zone-boundary point k = (0.5, 0, 0): 1.73 mₑ at 18° from a, 6.42 at 13° from [111] and 95 at 12° from [01−1], with a harmonic mean of 4.03. Their density-of-states mass, with all bands and valleys, is 4.97 mₑ. At the edge's own wavevector, the next band lies 0.20 eV lower. Among the states within 0.1 eV of the edge, that vertical distance falls to about 0.03 eV.", "HSE06 puts the conduction bottom at zone-boundary point k = (0, 0.5, 0), so the electrons' masses may differ from these.", "The remaining notes are on the crystal's structure and ground state.", "Its volume ends 10% smaller than in the measured structure from which it began. The calculation leaves out thermal and zero-point expansion."], "on_the_method": {"known_error": "We have no test on crystals of molecules or on bands as narrow as its electrons' and holes', whose masses depend strongly on the functional, and whose real carriers often hop as small polarons."}}, "run_times": {"this_property": ["r²SCAN+rVV10 single point with band energies, 5 runs (38 atoms, 36 k-points): from 6 s (bands at 1 k-point) to 26 s (bands at 320 k-points) on 16 vCPUs (AMD EPYC), summing to 86 s.", "BoltzTraP2, band interpolation and Boltzmann transport (38 atoms, 4 bands, 359 irreducible k-points): 5 s on 4 vCPUs (AMD EPYC).", "Together these used 23 vCPU-minutes."]}}